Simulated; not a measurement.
{"formula": "YScGeO5", "space_group": "C2/c", "property": "surface energy and band edges", "of": {"face": "(1 1 -2)", "termination": "O, with O at 0.22 Å and O at 0.55 Å beneath it as cut"}, "method": {"name": "r²SCAN on a slab, with HSE06 for the band edges that are marked so", "program": "dft", "known_error": "In our tests on ten faces, ionisation energies were on average 0.4 eV off in HSE06 and 0.8 in r²SCAN, and up to 1.1 and 1.7 too low (MgO), and seven faces' affinities 0.3 and 0.4 eV off on average, and up to 0.9 and 1.2; the surface energy is untested."}, "notes": ["The band edges are the crystal's own, and leave out the face's states in the gap.", "The cut breaks 3.3 Ge–O (1.76 Å), 3.3 Sc–O (1.99 Å) and 3.3 Y–O (2.68 Å) bonds per nm², for the two new faces together.", "The slab is bare and stoichiometric. A learned potential (PET-OMat) chose its cut and starting positions, from which r²SCAN relaxed it, with its middle held. A reconstruction may have been missed.", "The remaining notes are on the crystal's structure and ground state.", "The gap in r²SCAN is typically 20 to 30% too narrow, by our tests."], "caution": "Some of these results are doubtful; see the notes after them.", "values": {"surface_energy_J_per_m2": 0.78, "ionisation_energy_eV": 6.78, "electron_affinity_eV": 2.46, "ionisation_energy_hse06_eV": 7.55, "electron_affinity_hse06_eV": 2.19, "gap_at_face_eV": 4.14, "filled_surface_states_above_valence_top_eV": 0.18, "tensile_surface_stress_averaged_over_directions_N_per_m": -1.1, "outer_atoms_move_out_from_slab_middle_A": {"O": -0.09}}, "structure": {"cell": {"a": 6.731, "b": 9.06, "c": 7.179, "beta": 112.46}, "sites": [["Y", "4e", 0, 0.3275, 0.25], ["Sc", "4a", 0, 0, 0], ["Ge", "4e", 0, 0.6734, 0.25], ["O", "4e", 0, 0.0949, 0.25], ["O", "8f", 0.1213, 0.2156, 0.6225], ["O", "8f", 0.1705, 0.4493, 0.9287]], "relaxed_in": "r²SCAN", "starting_structure": "a calculated one from the Alexandria database", "slab": {"atoms": 96, "thickness_A": 19.8, "surface_cell": {"a": 5.64, "b": 10.89, "gamma": 86.1}}}, "ground_state": {"method": "r²SCAN", "program": "dft", "energy_above_hull_meV_per_atom": 69, "magnetic_order": "none"}, "notes_on_the_results": {"notes": ["Relaxing forms new Ge–O bonds of 1.79 Å in place of severed ones.", "It moves O atoms by up to 1.8 Å, so the values are of a face that has rearranged, and may no longer end as it was cut.", "The surface energy isn't converged with thickness: a thinner slab gives 0.93 J/m².", "Relaxed in a learned potential, the crystal itself gains a little by distorting, which may have lowered this surface energy by up to 0.06 J/m².", "The surface stress isn't converged with thickness: a thinner slab gives -0.2 N/m."]}, "run_times": {"this_property": ["The learned potential PET-OMat, first guess at the structure, which DFT may not use (16 atoms): 8 s on 4 vCPUs (AMD EPYC).", "The learned potential PET-OMat, screening and relaxations of candidate slabs, 3 runs (at most 128 atoms): from 3.1 min (1 face) to 15 min (13 faces) on 16 vCPUs (AMD EPYC), summing to 23 min.", "r²SCAN relaxation in a fixed cell, 6 runs (cell with vacuum): from 26 s (48 atoms, 9 k-points, 7 steps) to 85 s (64 atoms, 9 k-points, 8 steps) on 16 vCPUs (Intel Xeon), summing to 5.1 min.", "r²SCAN single point, 9 runs (cell with vacuum): from 13 s (48 atoms, 6 k-points) to 71 s (96 atoms, 8 k-points) on 16 vCPUs (Intel Xeon), summing to 5.1 min.", "r²SCAN single point, 3 runs (16 atoms): from 10 s (64 k-points) to 13 s (72 k-points) on 4 vCPUs (Intel Xeon), summing to 34 s.", "r²SCAN single point with band energies, 3 runs (cell with vacuum): from 83 s (96 atoms, 9 k-points, bands at 14 k-points) to 2.6 min (96 atoms, 8 k-points, bands at 22 k-points) on 16 vCPUs (Intel Xeon), summing to 6.0 min.", "r²SCAN single point with band energies, 2 runs (16 atoms, bands at 1 k-point): 6 s (30 k-points) and 7 s (45 k-points) on 4 vCPUs (Intel Xeon).", "HSE06 single point with band energies (16 atoms, 30 k-points, bands at 2 k-points): 15 s on 16 vCPUs (Intel Xeon).", "HSE06 single point, 3 runs (cell with vacuum): from 1.8 min (64 atoms, 4 k-points) to 3.8 min (64 atoms, 6 k-points) on 16 vCPUs (Intel Xeon), summing to 7.7 min.", "Together these used 13 vCPU-hours.", "These runs were for 3 cuts of its faces together."]}}